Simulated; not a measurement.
{"formula": "CuInP2Se6", "space_group": "P-31c", "property": "electric field gradients and quadrupole couplings", "method": {"name": "r²SCAN+rVV10", "program": "dft", "known_error": "In our tests on 74 crystals, 83 quadrupole couplings of various elements lay typically 10% from the measured ones, and within 25% four times in five, though small ones can be far off."}, "notes": ["The gradients are for atoms at rest. Vzz is the tensor's principal value of largest size. A coupling is the size of eQVzz/h, for the isotope's tabulated quadrupole moment Q (Stone, IAEA, INDC(NDS)-0833, 2021).", "Spin–orbit coupling is left out, which can move the gradients at and beside In. In our tests it moved some heavy elements' by next to nothing, and Bi's in Bi₂Se₃ by over half.", "The remaining notes are on the crystal's structure and ground state.", "A real form can lie above another if it is made at high pressure or temperature. DFT can also misrank two forms, as r²SCAN puts rutile above anatase, and hcp Co above bcc.", "r²SCAN+rVV10 puts Cu's and Ag's filled d levels too high, so such a compound's gap is typically 0.6 to 1.1 eV too narrow, and can close."], "caution": "The crystal's structure or ground state is in some doubt; see the notes after the results.", "values": {"sites": {"Cu": {"Vzz_1e21_V_per_m2": -1.84, "asymmetry": 0.0, "Vzz_axis": "along c", "isotope": "63Cu", "quadrupole_coupling_size_MHz": 9.8, "highest_NQR_line_MHz": 4.9}, "In": {"Vzz_1e21_V_per_m2": -1.36, "asymmetry": 0.0, "isotope": "115In", "quadrupole_coupling_size_MHz": 25.4, "highest_NQR_line_MHz": 4.23}, "P": {"Vzz_1e21_V_per_m2": -0.71, "asymmetry": 0.0}, "Se": {"Vzz_1e21_V_per_m2": 42.3, "asymmetry": 0.4}}}, "structure": {"cell": {"a": 6.369, "c": 13.322}, "sites": [["Cu", "2c", "1/3", "2/3", 0.25], ["In", "2a", 0, 0, 0.25], ["P", "4f", "1/3", "2/3", 0.6657], ["Se", "12i", 0.0064, 0.3474, 0.1225]], "relaxed_in": "r²SCAN+rVV10", "starting_structure": "a calculated one from the Materials Project"}, "ground_state": {"method": "r²SCAN+rVV10", "program": "dft", "energy_above_hull_meV_per_atom": 13, "magnetic_order": "none"}, "notes_on_the_results": {"notes": ["By Löwdin's projections, Cu's d orbitals hold 9.84 electrons, and dxy + dx²−y² − (dxz + dyz)/2 − dz² is −0.01, with z along the axis of Vzz. These counts move charge from anions to cations, so they compare only between sites with like neighbours, and to about 0.03 electron. A positive imbalance makes Vzz more positive, but uneven p orbitals, which aren't counted, often outweigh it.", "The remaining notes are on the crystal's structure and ground state.", "The crystal lies 13 meV per atom above another structure of this formula, one from our own calculations in space group P31c."]}, "run_times": {"this_property": ["r²SCAN+rVV10 single point with electric field gradients (20 atoms, 108 k-points): 17 s on 16 vCPUs (AMD EPYC).", "r²SCAN+rVV10 single point (20 atoms, 108 k-points): 20 s on 16 vCPUs (AMD EPYC).", "Together these used 9.9 vCPU-minutes."]}}